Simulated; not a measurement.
{"conductor": "Cu (fcc)", "grain_boundary": "asymmetric 27.8° boundary (2 -8 7)/(-10 4 1) (Σ13)", "series": ["Asymmetric high-angle grain boundaries in Cu (fcc)", "The asymmetric 27.8° boundary (2 -8 7)/(-10 4 1) (Σ13) in cubic conductors"], "method_of_the_energies": "Plane-wave PAW DFT in our DFT code, at 0 K, without vibrations or spin–orbit coupling. The periodic cell has 178 atoms, and two boundaries about 15 Å apart, which an inversion makes alike. r²SCAN relaxed its atoms (to 0.015 eV/Å, on a coarser mesh, and without the program's test for saddles) and its third vector. The energies are single points on a mesh of 136 k-points in the whole zone, in 2 layers along the normal, with a Gaussian smearing of 0.15 eV extrapolated to none, and with the search for lower electronic states on. Those in PBEsol and RPBE are on r²SCAN's structures, scaled evenly to each method's own bulk volume. The plane waves fade out smoothly around 450 eV in r²SCAN, 450 eV in PBEsol and 450 eV in RPBE. The boundary's energy is the excess over the perfect crystal, on the same k-points in the plane, so that much of their error cancels.", "method_of_the_resistance": "Landauer transmission at zero bias between two semi-infinite perfect crystals, from plane-wave PAW DFT in our DFT code, in r²SCAN, PBEsol and LAK (the meta-GGA of Lebeda, Aschebrock and Kümmel), all on one structure. The junction's potential comes from a slab of 272 atoms, with about 15 Å or more of each crystal, k-points that span 38 Å or more, a Gaussian smearing of 0.1 eV and no search for lower electronic states. Each crystal's potential comes from a bulk run of its own. The plane waves fade out smoothly around 450 eV in r²SCAN, 360 eV in PBEsol and 570 eV in LAK. The conductance per area, G, is averaged over the electrons' energies at 300 K, with the atoms at rest, and is summed over 72 inequivalent k-points in r²SCAN, on a fixed mesh of 14×10. With G₁ and G₂ the perfect crystals' ballistic conductances, the specific resistance is 1/G − (1/G₁ + 1/G₂)/2, a formula that takes the arriving electrons' directions to be randomised. 1 fΩ m² is 10⁻¹⁵ Ω m². The junction is one boundary of the periodic cell, cut midway to the next on each side, and not relaxed again. The program's second, refined self-consistent run was left out.", "structure_found_by": "Learned potentials only proposed the structures. 2 independent searches, and one more from their best, made 3,236 trials on the learned NEP89 and PET-MAD-XS, many with annealing, that varied the grains' slide and the boundary's number of atoms. The learned PET-MAD ranked the best. r²SCAN relaxed 5 candidates, and this is the lowest that ended soundly, as the relaxation's mesh ranked them. No larger repeat was tried, and the search kept the boundary to a layer about 10 Å thick.", "tests": "These tests began from our usual meshes, which have a single layer of k-points along the normal. We tested one randomly drawn high-angle boundary in each of nine conductors, in r²SCAN. Grains about 1.7 times as thick changed the energy by at most 3%. Outside MoSi2, they changed the resistance by 4% in Cu and by under 2% in the rest. In six, 18 Å of each crystal in place of 11, and a finer sum over k-points, each changed the resistance by under 1%. MoSi2's changed by 7% with a longer slab and by 2% with a finer sum. Searches twice as long, from other seeds, changed the energy by at most 1.9% for eight boundaries in elemental metals and eight in compounds, but two of their resistances by 5 and 9%. For one boundary each in CoAl, RhAl, IrAl, NiSi and NiSi2, 22 Å of each crystal in place of 15 changed the resistance by at most 0.4%, though a crystal's potential had strayed by up to 0.5 eV. On 15 ordered grain boundaries in 11 conductors, 25 Å of each crystal in the slab changed the resistance by at most 0.5%. As a second code, SIESTA with TBtrans repeated 21 of our smaller general boundaries and faults in PBEsol, on the same structures and by the same formula. Of those, 9 had guests, and all were drawn at random. Our DFT code's whole resistance differed from SIESTA's by a median 0.9%, and by at most 19%.", "lab_check": "This method missed its lab check. As a share of what measured polycrystals show for each boundary crossed, which is itself uncertain by up to twofold, the median resistance of three to five clean general boundaries was about 110% in Al, 30% in Cu and 30% in Ni. Against less certain measurements it was about 110% in Ag, 50% in Au and 90% in Mo. In Zn the search gave too few boundaries to compare. Earlier studies by this method missed too, as real boundaries in bulk metals resisted more than the calculated ones. These energies haven't been compared with measurements.", "geometry": {"chosen": "At random, from the boundaries with unlike planes on the two sides that fit a small periodic cell, are turned by over 15° and lie over 10° from a symmetric one, leaving out those near Σ3 to Σ11. It stands for a general boundary, but isn't a draw from a real film's.", "lower grain": {"plane": "(2 -8 7)", "along_x": "[3 -1 -2]"}, "upper grain": {"plane": "(-10 4 1)", "along_x": "[-1 -3 2]"}, "disorientation_deg": 27.8, "that_smallest_equivalent_rotation's_axis_from_the_boundary's_normal_deg": 46, "sigma": 13, "largest_strain_of_either_grain_in_the_plane_percent": 0.0, "r²SCAN_lattice_constants_A": [3.576, 3.576, 3.576]}, "energy_J_m2": {"r²SCAN": 0.81, "PBEsol": 0.85, "RPBE": 0.66}, "resistance": {"r²SCAN": {"specific_resistance_fOhm_m2": 0.178, "conductance_per_fOhm_m2": 0.9578, "perfect_crystal's_ballistic_conductance_per_fOhm_m2": {"lower grain": 1.16, "upper grain": 1.15}, "percent_of_channels_reflected": {"lower grain": 17.7, "upper grain": 16.4}, "percent_that_must_reflect_for_want_of_a_channel_at_the_same_wavevector_of_this_cell": {"lower grain": 5.0, "upper grain": 4.0}, "change_in_the_resistance_on_every_other_k_point_percent": 1.0}, "PBEsol": {"specific_resistance_fOhm_m2": 0.178, "conductance_per_fOhm_m2": 0.9594, "perfect_crystal's_ballistic_conductance_per_fOhm_m2": {"lower grain": 1.17, "upper grain": 1.15}, "percent_of_channels_reflected": {"lower grain": 17.7, "upper grain": 16.4}, "percent_that_must_reflect_for_want_of_a_channel_at_the_same_wavevector_of_this_cell": {"lower grain": 5.0, "upper grain": 4.0}, "change_in_the_resistance_on_every_other_k_point_percent": 0.6}, "LAK": {"specific_resistance_fOhm_m2": 0.182, "conductance_per_fOhm_m2": 0.9529, "perfect_crystal's_ballistic_conductance_per_fOhm_m2": {"lower grain": 1.16, "upper grain": 1.14}, "percent_of_channels_reflected": {"lower grain": 18.0, "upper grain": 16.7}, "percent_that_must_reflect_for_want_of_a_channel_at_the_same_wavevector_of_this_cell": {"lower grain": 5.0, "upper grain": 4.0}, "change_in_the_resistance_on_every_other_k_point_percent": 0.7}}, "its_range_across_methods_as_percent_of_their_mean": 2.7, "resistivity_that_one_such_boundary_across_a_line_every_10_nm_would_add_uOhm_cm": {"r²SCAN": 1.78, "PBEsol": 1.78, "LAK": 1.82}, "resistance_over_that_of_a_wall_that_scatters_every_electron_at_random": {"r²SCAN": 0.21, "PBEsol": 0.21, "LAK": 0.21}, "another_form_of_this_boundary": {"about": "In r²SCAN, the next form, as the relaxation's mesh ranked them.", "energy_J_m2": 0.82, "specific_resistance_fOhm_m2": 0.176}, "the_boundary": {"about": "In r²SCAN, against the perfect crystal with as many atoms. An atom is disturbed if its dozen or so nearest neighbours lie, as a root mean square, over 0.25 Å from their places on either side.", "repeat's_area_A2": 69.2, "excess_volume_A3_per_A2": 0.19, "disturbed_atoms_per_nm2": 36.2, "thickness_of_their_layer_A": 4.6, "change_in_pairs_within_3.05_A_per_nm2": {"Cu–Cu": -11.6}, "shortest_distances_A": {"Cu–Cu": {"here": 2.3, "in_the_bulk": 2.53}}, "roomiest_hole's_distance_to_its_atoms_A": {"here": 1.96, "in_the_bulk": 1.79}}, "structure": {"repeat_in_the_plane_A": [[6.6894, 0.0, 0.0], [-2.8669, 10.3368, 0.0]], "lower_crystal": {"fills_the_heights_below_A": -0.083, "vectors_A": [[6.6894, 0.0, 0.0], [-2.8669, 10.3368, 0.0], [1.4334, -2.0762, 0.1653]], "atoms_A": [["Cu", 3.345, 0.0, 0.0]]}, "atoms_between_A": [["Cu", 3.345, 0.0, 0.0], ["Cu", 1.912, 8.261, 0.16], ["Cu", 3.341, 6.19, 0.323], ["Cu", 4.778, 4.102, 0.512], ["Cu", -0.473, 2.026, 0.646], ["Cu", -1.912, 10.297, 0.842], ["Cu", -0.474, 8.225, 0.996], ["Cu", 0.951, 6.145, 1.124], ["Cu", 2.394, 4.06, 1.338], ["Cu", 3.822, 1.99, 1.495], ["Cu", 2.392, 10.238, 1.641], ["Cu", 3.82, 8.181, 1.849], ["Cu", -1.445, 6.099, 1.945], ["Cu", 0.01, 4.016, 2.132], ["Cu", 1.438, 1.945, 2.352], ["Cu", 0.005, 10.222, 2.474], ["Cu", 1.432, 8.124, 2.672], ["Cu", 2.841, 6.059, 2.762], ["Cu", 4.316, 3.97, 3.009], ["Cu", 5.745, 1.88, 3.1], ["Cu", -2.386, 10.175, 3.334], ["Cu", -0.941, 8.099, 3.466], ["Cu", 0.441, 6.02, 3.561], ["Cu", 1.954, 3.916, 3.817], ["Cu", 3.33, 1.893, 4.012], ["Cu", 1.896, 10.078, 4.11], ["Cu", 4.69, 5.999, 4.372], ["Cu", 3.313, 8.056, 4.378], ["Cu", -0.407, 3.833, 4.578], ["Cu", -0.455, 10.102, 4.926], ["Cu", 1.012, 1.849, 4.933], ["Cu", 2.285, 5.891, 5.162], ["Cu", 0.99, 7.998, 5.319], ["Cu", 5.22, 1.705, 5.464], ["Cu", 4.055, 3.995, 5.665], ["Cu", 3.837, 10.145, 5.783], ["Cu", -1.422, 7.968, 5.869], ["Cu", -0.185, 5.828, 5.898], ["Cu", 1.727, 3.743, 6.359], ["Cu", 1.41, 10.107, 6.589], ["Cu", 3.912, 6.32, 6.838], ["Cu", -0.543, 3.139, 7.005], ["Cu", -0.945, 9.733, 7.28], ["Cu", 3.714, 2.169, 7.345], ["Cu", 1.529, 5.948, 7.481], ["Cu", 3.304, 8.686, 7.562], ["Cu", 1.345, 1.671, 7.787], ["Cu", -0.95, 5.251, 8.031], ["Cu", 0.905, 8.211, 8.058], ["Cu", 5.747, 0.863, 8.243], ["Cu", 3.361, 4.445, 8.26], ["Cu", -1.424, 7.587, 8.586], ["Cu", 0.967, 3.905, 8.815], ["Cu", 3.378, 0.262, 8.945], ["Cu", 2.926, 6.871, 9.177], ["Cu", 5.227, 3.155, 9.284], ["Cu", -1.948, 9.931, 9.436], ["Cu", 0.499, 6.282, 9.691], ["Cu", 2.839, 2.526, 9.744], ["Cu", 2.394, 9.225, 9.882], ["Cu", 4.767, 5.558, 10.184], ["Cu", 0.464, 1.882, 10.218], ["Cu", 0.006, 8.6, 10.421], ["Cu", 2.397, 4.883, 10.611], ["Cu", 4.797, 1.205, 10.743], ["Cu", 4.33, 7.924, 10.942], ["Cu", -0.008, 4.226, 11.092], ["Cu", 2.391, 0.571, 11.256], ["Cu", 1.938, 7.259, 11.448], ["Cu", 4.288, 3.542, 11.587], ["Cu", 3.828, 10.242, 11.751], ["Cu", -0.468, 6.593, 11.951], ["Cu", 1.9, 2.897, 12.073], ["Cu", 1.449, 9.583, 12.246], ["Cu", 3.823, 5.914, 12.44], ["Cu", -0.473, 2.238, 12.572], ["Cu", -0.935, 8.93, 12.757], ["Cu", 1.432, 5.246, 12.908], ["Cu", 3.829, 1.576, 13.074], ["Cu", 3.364, 8.263, 13.252], ["Cu", -0.96, 4.578, 13.399], ["Cu", 1.441, 0.923, 13.576], ["Cu", 0.968, 7.597, 13.746], ["Cu", 3.341, 3.915, 13.9], ["Cu", 5.746, 0.263, 14.077], ["Cu", -1.429, 6.93, 14.244], ["Cu", 0.958, 3.261, 14.4], ["Cu", 0.494, 9.939, 14.577], ["Cu", 2.865, 6.261, 14.732], ["Cu", 5.263, 2.6, 14.899]], "upper_crystal": {"fills_the_heights_above_A": 14.981, "vectors_A": [[-6.6894, 0.0, 0.0], [2.8669, -10.3368, 0.0], [2.3891, -3.6665, 0.1653]], "atoms_A": [["Cu", -1.427, 2.6, 14.899]]}}, "run_times": ["r²SCAN relaxation of the bulk, in our DFT code (1 atoms): 6 s on 16 vCPUs (AMD EPYC).", "search for the boundary's low forms, on the learned potentials NEP89, PET-MAD-XS and PET-MAD, 3 runs: 1,862 to 1,994 s each on 32 vCPUs (AMD EPYC, Intel Xeon).", "r²SCAN relaxation of a form of the boundary, in our DFT code, 5 runs (178 to 192 atoms): 31 to 57 s each on one H100.", "r²SCAN single points of the grains' perfect crystals, in our DFT code (1 atoms): 16 s on 16 vCPUs (AMD EPYC).", "r²SCAN single point of the bicrystal, in our DFT code, 2 runs (178 to 180 atoms): 104 to 110 s each on one H100.", "r²SCAN single points of the grains' perfect crystals, in our DFT code (1 atoms): 18 s on one H100.", "PBEsol relaxation of the bulk, in our DFT code (1 atoms): 6 s on 16 vCPUs (AMD EPYC).", "PBEsol single point of the bicrystal, in our DFT code (178 atoms): 59 s on one H100.", "PBEsol single points of the grains' perfect crystals, in our DFT code (1 atoms): 15 s on one H100.", "RPBE relaxation of the bulk, in our DFT code (1 atoms): 6 s on 16 vCPUs (AMD EPYC).", "RPBE single point of the bicrystal, in our DFT code (178 atoms): 76 s on one H100.", "RPBE single points of the grains' perfect crystals, in our DFT code (1 atoms): 15 s on one H100.", "r²SCAN transmission in our DFT code, 2 runs (272 to 273 atoms): 116 to 146 s each on one H100.", "PBEsol transmission in our DFT code (272 atoms): 135 s on one H100.", "LAK transmission in our DFT code (272 atoms): 163 s on one H100."]}